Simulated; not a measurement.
{"formula": "C16H14Cr2O4Se", "space_group": "C2/c", "property": "orbital make-up of the electronic states", "method": {"name": "r²SCAN+rVV10, with Löwdin's projections of the states", "program": "our DFT code", "known_error": "In our tests on 61 crystals, our DFT code and VASP agreed within 0.05 eV on a centre and 1 point on a share nine times in ten, but another choice of orbitals often changes a share by 10 to 60% of itself, and typically moves a centre by 0.1 eV, or by 0.3 for an early metal's d and 0.7 for a metal's p."}, "notes": ["Our DFT code projects the states on free atoms' orbitals, made orthogonal by Löwdin's method, and our own script averages over energy, so counts and shares are approximate.", "A shell's centre is the mean energy of the middle 80% of its filled states, over all its element's atoms, and its marks are the means around their 10% and 90% points. Its count includes its share of the bonds, so a formally empty shell has one too.", "What a shell has below the lowest energy that is counted, as in the 2s bands of N, O and F, is left out, so its count can be short.", "Energies are from the valence-band top, and states are counted down to −12 eV. A shell may have gaps between its marks, so its centre is a mean and needn't be a level. Weight in a distant band can pull a mark far out, and the centre too.", "The shares of the highest filled and the lowest empty state are means over any states that are degenerate with them. Those within 0.3 eV can differ, since a flatter band nearby can outweigh that state.", "The rest of the states lies in shells that aren't named, such as most elements' outer s, or in no orbital, as between the atoms. Most metals' empty p shells aren't projected on, so their neighbours' counts and shares take in part of that weight.", "These states are calculated without spin–orbit coupling, which would split Se 4p."], "caution": "The crystal's structure or ground state is in some doubt; see the notes after the results.", "values": {"filled_shells": {"Cr 3d": {"electrons_per_atom": 5.1, "centre_eV": -1.73, "lower_mark_eV": -5.9, "upper_mark_eV": -0.1}, "H 1s": {"electrons_per_atom": 0.6, "centre_eV": -6.23, "lower_mark_eV": -9.5, "upper_mark_eV": -4.1}, "C 2p": {"electrons_per_atom": 2.7, "centre_eV": -5.43, "lower_mark_eV": -8.9, "upper_mark_eV": -2.0}, "O 2p": {"electrons_per_atom": 4.4, "centre_eV": -6.48, "lower_mark_eV": -9.2, "upper_mark_eV": -3.3}, "Se 4p": {"electrons_per_atom": 4.1, "centre_eV": -2.95, "lower_mark_eV": -4.6, "upper_mark_eV": -2.1}}, "shares_within_0.3_eV_of_the_valence_band_top_percent": {"Cr 3d": 70, "C 2p": 15, "O 2p": 10, "Se 4p": 1, "the rest": 3}, "shares_within_0.3_eV_of_the_conduction_band_bottom_percent": {"Cr 3d": 45, "Se 4p": 30, "C 2p": 17, "O 2p": 5, "the rest": 3}, "shares_of_the_highest_filled_state_percent": {"Cr 3d": 68, "C 2p": 17, "O 2p": 9, "Se 4p": 2, "the rest": 4}, "shares_of_the_lowest_empty_state_percent": {"Cr 3d": 46, "Se 4p": 30, "C 2p": 16, "O 2p": 5, "H 1s": 1, "the rest": 3}}, "structure": {"cell": {"a": 10.015, "b": 7.721, "c": 20.755, "beta": 103.24}, "sites": [["Cr", "8f", 0.0734, 0.0089, 0.1588], ["H", "8f", 0.0093, 0.3613, 0.0425], ["H", "8f", 0.0284, 0.1755, -0.005], ["H", "8f", 0.1533, 0.3404, 0.0079], ["H", "8f", 0.1644, 0.3746, 0.1713], ["H", "8f", 0.1538, 0.3598, 0.321], ["H", "8f", 0.1841, 0.3605, 0.7477], ["H", "8f", 0.2124, 0.0758, 0.5534], ["C", "8f", 0.0457, 0.2205, 0.6404], ["C", "8f", 0.0828, 0.2686, 0.0312], ["C", "8f", 0.094, 0.0586, 0.3955], ["C", "8f", 0.1605, 0.1794, 0.0921], ["C", "8f", 0.1951, 0.2487, 0.1573], ["C", "8f", 0.219, 0.0108, 0.0949], ["C", "8f", 0.2107, 0.5238, 0.8385], ["C", "8f", 0.2255, 0.376, 0.8002], ["O", "8f", 0.0366, 0.3664, 0.6272], ["O", "8f", 0.1974, 0.0946, 0.4308], ["Se", "4e", 0, 0.0102, 0.25]], "relaxed_in": "r²SCAN+rVV10", "starting_structure": "a measured one from the Crystallography Open Database"}, "ground_state": {"method": "r²SCAN+rVV10", "program": "our DFT code", "energy_above_hull_meV_per_atom": 311, "magnetic_order": "none"}, "notes_on_the_results": {"notes": ["The remaining notes are on the crystal's structure and ground state.", "Its volume ends 10% smaller than in the measured structure from which it began. The calculation leaves out thermal and zero-point expansion.", "In our tests on crystals of molecules, so narrow a gap in r²SCAN+rVV10 was typically 25 to 40% narrower than HSE06's."]}, "run_times": {"this_property": ["Our DFT code, r²SCAN+rVV10 single point with density of states (74 atoms, 4×4×4 k-mesh, 9×9×9 k-mesh for the density of states): 8.9 min on 16 vCPUs (Intel Xeon)."]}}